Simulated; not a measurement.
{"formula": "TiNbAs2", "space_group": "P-3m1", "property": "electric field gradients and quadrupole couplings", "method": {"name": "r²SCAN", "program": "dft", "known_error": "In our tests on 74 crystals, none a known magnet or with a U, 83 quadrupole couplings lay typically 10% from the measured ones, but small ones can be far off, and in four salts with nearly degenerate d orbitals Fe's Mössbauer splittings were mostly 1.6 to 3 times too large."}, "notes": ["The gradients are for atoms at rest. Vzz is the tensor's principal value of largest size. A coupling is the size of eQVzz/h, for the isotope's tabulated quadrupole moment Q (Stone, IAEA, INDC(NDS)-0833, 2021).", "The gradients are those of the magnetic state, whose order, uneven filling of the orbitals or slight distortion can give a site a gradient or an asymmetry that the structure's symmetry forbids. Where it makes a site's atoms differ, the largest is given. An NQR line leaves out the hyperfine field of that order, which would split it.", "The remaining notes are on the crystal's structure and ground state.", "r²SCAN can give a metal moments that are too large, or that the real one lacks, and can choose the wrong order."], "caution": "Some of these results are doubtful; see the notes after them.", "values": {"sites": {"Ti": {"Vzz_1e21_V_per_m2": -3.21, "asymmetry": 0.0, "isotope": "49Ti", "quadrupole_coupling_size_MHz": 19.2, "highest_NQR_line_MHz": 4.1}, "Nb": {"Vzz_1e21_V_per_m2": -7.67, "asymmetry": 0.0, "isotope": "93Nb", "quadrupole_coupling_size_MHz": 59.4, "highest_NQR_line_MHz": 9.89}, "As": {"Vzz_1e21_V_per_m2": -0.45, "asymmetry": 0.02, "Vzz_axis": "along c", "isotope": "75As", "quadrupole_coupling_size_MHz": 3.38, "highest_NQR_line_MHz": 1.69}}}, "structure": {"cell": {"a": 3.546, "c": 6.526}, "sites": [["Ti", "1a", 0, 0, 0], ["Nb", "1b", 0, 0, 0.5], ["As", "2d", "1/3", "2/3", 0.2454]], "relaxed_in": "r²SCAN", "starting_structure": "a calculated one from the Alexandria database"}, "ground_state": {"method": "r²SCAN", "program": "dft", "energy_above_hull_meV_per_atom": 83, "magnetic_order": "antiferromagnetic", "kind_of_order_is_decided_in_this_method": false}, "notes_on_the_results": {"notes": ["By Löwdin's projections, As's p orbital along the axis of Vzz holds 1.30 electrons, and the two across it 1.25 each on average. These counts move charge from anions to cations, so they compare only between sites with like neighbours, and to about 0.03 electron. In our tests an imbalance of under 0.2 electron followed the gradient poorly.", "At Ti and Nb, a coarser mesh of k-points may change the gradient by up to a quarter, or by 0.04 × 10²¹ V/m² where it is small.", "The remaining notes are on the crystal's structure and ground state.", "The magnetic order is undecided, since the lowest states are too close to rank with confidence."]}, "run_times": {"this_property": ["r²SCAN single point with electric field gradients, 2 runs (16 atoms, spin-polarised): 73 s (324 k-points) and 2.5 min (672 k-points) on 16 vCPUs (AMD EPYC).", "r²SCAN single point (16 atoms, 900 k-points, spin-polarised): 6.1 min on 16 vCPUs (AMD EPYC).", "Together these used 2.6 vCPU-hours."]}}